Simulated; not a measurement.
{"formula": "SrMnO3", "space_group": "P6_3/mmc", "property": "surface energy and band edges", "of": {"face": "(1 0 -1 1)", "terminations": ["O (out of SrO3), with Sr at 0.35 Å beneath it as cut", "SrO2 (out of SrO3), with Sr at 0.35 Å beneath it as cut"]}, "method": {"name": "r²SCAN+U (U = 1.7 eV on Mn) on a slab", "program": "dft", "known_error": "Magnets with a gap are untested, and on ten faces of other crystals ionisation energies were on average 0.8 eV too low in r²SCAN and 0.4 eV off in HSE06, and up to 1.7 and 1.1 too low. No slab in those tests had a U."}, "notes": ["Those differ slightly, which adds to the error of any difference between the runs, and can by itself fail a check.", "The slab was started in the crystal's magnetic order, and no other was tried at the face.", "The band edges are the crystal's own, and leave out the face's states in the gap, which either side may hold.", "The moments are sizes, for each element's outermost atoms, however deep those lie. Each is within a sphere whose radius is about 0.4 of its atom's shortest bond, so a change in that bond at the face changes the value by that alone.", "The cut shares one plane's atoms unevenly between the two sides, and a face that ends in a whole plane can have very different values.", "The cut breaks 32.3 Sr–O (2.72 to 2.84 Å) and 5.4 Mn–O (1.88 Å) bonds per nm², for the two new faces together.", "The slab's two sides differ, so its energy and stress are their means, and any pair of numbers is in the order of the terminations.", "With a U, the d or f electrons at a face may have several states, and no other was sought.", "The slab is bare and stoichiometric. A learned potential (PET-OMat) chose its cut and starting positions, from which r²SCAN+U relaxed it, with its middle held. A reconstruction may have been missed.", "The remaining notes are on the crystal's structure and ground state.", "In our tests on oxides, the gap in r²SCAN with a U missed measured ones by 0.5 eV on average, and was about as often too wide as too narrow.", "r²SCAN+U can choose the wrong magnetic order, or give one to a crystal that really has none."], "caution": "Some of these results are doubtful; see the notes after them.", "structure": {"cell": {"a": 5.448, "c": 9.077}, "sites": [["Sr", "2a", 0, 0, 0], ["Sr", "2c", "1/3", "2/3", 0.25], ["Mn", "4f", "1/3", "2/3", 0.6131], ["O", "6g", 0.5, 0, 0], ["O", "6h", 0.8189, 0.6378, 0.25]], "relaxed_in": "r²SCAN+U (U = 1.7 eV on Mn)", "starting_structure": "a measured one from the Crystallography Open Database", "slab": {"atoms": 100, "thickness_A": 20.9, "surface_cell": {"a": 5.45, "b": 10.59, "gamma": 75.1}}}, "values": {"mean_surface_energy_J_per_m2": 1.22, "ionisation_energy_eV": [5.4, 4.96], "electron_affinity_eV": [3.07, 2.63], "filled_surface_states_above_valence_top_eV": 0.16, "empty_surface_states_below_conduction_bottom_eV": 0.57, "mean_tensile_surface_stress_averaged_over_directions_N_per_m": 0.3, "outer_atoms_move_out_from_slab_middle_A": [{"O": -0.34}, {"O": {"least": -0.24, "greatest": -0.05}, "Sr": -0.34}], "moment_within_spheres_of_topmost_atoms_μB": [{"Mn": 2.39}, {"Mn": 2.38}], "their_moment_within_spheres_in_the_crystal_μB": [{"Mn": 2.51}, {"Mn": 2.51}]}, "ground_state": {"method": "r²SCAN+U", "program": "dft", "energy_above_hull_meV_per_atom": 0, "magnetic_order": "antiferromagnetic"}, "notes_on_the_results": {"notes": ["Relaxed in a learned potential, the crystal itself gains a little by distorting, which may have lowered this surface energy by up to 0.10 J/m².", "A calculation of the band edges in HSE06 failed."]}, "run_times": {"this_property": ["The learned potential PET-OMat, first guess at the structure, which DFT may not use (20 atoms): 8 s on 4 vCPUs (AMD EPYC).", "The learned potential PET-OMat, screening and relaxations of candidate slabs, 4 runs: from 87 s (at most 96 atoms, 1 face) to 10 min (at most 200 atoms, 8 faces) on 16 vCPUs (AMD EPYC), summing to 18 min.", "r²SCAN+U relaxation in a fixed cell (60 atoms, 6 k-points, spin-polarised, cell with vacuum, 6 steps): 2.9 min on 4 vCPUs (Intel Xeon 6975P-C).", "r²SCAN+U relaxation in a fixed cell, 5 runs (6 k-points, spin-polarised, cell with vacuum): from 65 s (60 atoms, 7 steps) to 4.8 min (120 atoms, 7 steps) on 16 vCPUs (AMD EPYC), summing to 15 min.", "r²SCAN+U single point, 7 runs (spin-polarised, cell with vacuum): from 39 s (60 atoms, 6 k-points) to 3.3 min (120 atoms, 8 k-points) on 16 vCPUs (AMD EPYC), summing to 12 min.", "r²SCAN+U single point, 4 runs (spin-polarised): from 26 s (20 atoms, 64 k-points) to 3.6 min (80 atoms, 8 k-points, cell with vacuum) on 4 vCPUs, summing to 5.8 min.", "r²SCAN+U single point (60 atoms, 8 k-points, spin-polarised, cell with vacuum): 5 s on one H100 GPU.", "r²SCAN+U single point with band energies, 3 runs (spin-polarised, cell with vacuum): from 5.8 min (100 atoms, 8 k-points, bands at 22 k-points) to 11 min (120 atoms, 8 k-points, bands at 22 k-points) on 16 vCPUs (AMD EPYC), summing to 25 min.", "r²SCAN+U single point with band energies (20 atoms, 48 k-points, bands at 1 k-point, spin-polarised): 21 s on 4 vCPUs (AMD EPYC).", "HSE06 single point with band energies (20 atoms, 48 k-points, bands at 2 k-points, spin-polarised): 81 s on 16 vCPUs (AMD EPYC).", "HSE06 single point (60 atoms, 6 k-points, spin-polarised, cell with vacuum): 62 min on 16 vCPUs (AMD EPYC).", "HSE06 single point (80 atoms, 3 k-points, spin-polarised, cell with vacuum): 45 min on 32 vCPUs (AMD EPYC).", "r²SCAN+U single point (100 atoms, 8 k-points, spin-polarised, cell with vacuum): 15 min on 16 vCPUs (AMD EPYC).", "HSE06 single point, unfinished (60 atoms, 6 k-points, spin-polarised, cell with vacuum): 5.0 h on 16 vCPUs (AMD EPYC).", "Together these used 144 vCPU-hours and 5 s of an H100.", "These runs were for 3 cuts of its faces together."]}}